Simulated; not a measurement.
{"formula": "FrPuSbO6", "space_group": "C2/m", "property": "relaxed structure and formation energy", "method": {"name": "r²SCAN", "program": "dft", "known_error": "On compounds of Pa to Cm in our tests, with or without rVV10, it missed over 50 measured formation enthalpies by 0.07 to 0.08 eV per atom and 147 volumes by 2.2% on average."}, "notes": ["DFT took every step of the relaxation. No distortion of lower symmetry was looked for, except any that an order of spins or orbitals brings, so the crystal may be unstable against one.", "The values with spin–orbit coupling rest on a further run, with no atom moved and the spins started along c. All the others leave it out. With Pa to Cm we haven't tested the coupling's effect on the formation energy against measurement, and it can differ much between functionals and between programs.", "The hull is built from a list of measured and predicted phases of these elements, in the same method. Most of those were relaxed by a learned potential and then loosely by DFT, which in a few left the potential's cell as it was.", "The density takes Pu's mass number as 244.", "A label such as Pu1 counts that element's sites, in the structure's order.", "Nearly all the compounds of Fr from which the hull is built are copies of like elements' compounds, so a missing competing phase is likelier than usual.", "A partly filled 5f shell has several states in r²SCAN, and a calculation can end in one that is up to 0.1 eV per atom above the lowest, with another gap and another ranking of the magnetic orders. An order of the 5f electrons can distort a crystal far more here than it really does: in our tests it strained a cubic one by 3.5%.", "The moments on plutonium are the spins alone, without the orbital moment, which opposes the spin and is usually as large or larger. The real moments on plutonium, and their order, may be quite different, or they may vanish.", "Francium and plutonium have no stable isotopes, so this crystal is radioactive.", "r²SCAN can choose the wrong magnetic order, or give one to a crystal that really has none."], "caution": "Some of these results are doubtful; see the notes after them.", "structure": {"cell": {"a": 13.303, "b": 7.317, "c": 7.824, "beta": 125.83}, "sites": [["Fr", "4i", 0.3819, 0, 0.6265], ["Pu", "2a", 0, 0, 0], ["Pu", "2c", 0, 0, 0.5], ["Sb", "4e", 0.25, 0.25, 0], ["O", "4i", 0.0685, 0, 0.3357], ["O", "4i", 0.3162, 0, 0.0638], ["O", "8j", 0.121, 0.1907, 0.0528], ["O", "8j", 0.1318, 0.1996, 0.6983]], "relaxed_in": "r²SCAN", "before_relaxation": {"source": "a guess, made by putting other elements into another crystal's structure, with its cell estimated from like compounds, by learned potentials and a fit to DFT's volumes", "space_group": "Imma", "cell": {"a": 7.361, "b": 7.863, "c": 10.795}, "sites": [["Fr", "4e", 0, 0.25, 0.6104], ["Pu", "4a", 0, 0, 0], ["Sb", "4c", 0.25, 0.25, 0.25], ["O", "4e", 0, 0.25, 0.3154], ["O", "4e", 0, 0.25, 0.9311], ["O", "16j", 0.1959, 0.0669, 0.1249]]}}, "values": {"formation_energy_eV_per_atom": -2.152, "energy_above_hull_meV_per_atom": 20, "band_gap_eV": 0.35, "gap_is_direct": false, "least_direct_gap_eV": 0.43, "density_g_per_cm3": 7.37, "volume_Å3_per_atom": 17.15, "magnetic_order": "ferromagnetic", "kind_of_order_is_decided_in_this_method": false, "net_moment_μB_per_formula_unit": 2.0, "formation_energy_with_spin_orbit_eV_per_atom": -2.202, "band_gap_with_spin_orbit_eV": 0.34, "dimensions_of_bonding": 3, "is_polar": false, "nearest_neighbours_Å": {"Pu–O": 1.96, "Sb–O": 1.96, "Fr–O": 3.26}, "neighbours": {"Fr": "12 O at 3.26 to 3.74 Å [6 more O at 3.95 to 4.00 Å]", "Pu1 and Pu2": "6 O at 1.96 to 2.22 Å [PuO₆ octahedron, uneven bonds]", "Sb": "6 O (4 at 1.96 and 2 at 2.03 Å) [SbO₆ octahedron, angles 87 to 93°]", "O1": "2 Pu at 1.96 and 2.22 Å (138° apart) and 3 Fr (1 at 3.38 and 2 at 3.70 Å)", "O2": "2 Sb at 1.96 Å (137° apart) and 1 Fr at 3.26 Å", "O3": "1 Pu at 1.98 Å, 1 Sb at 2.03 Å and 2 Fr at 3.40 and 3.73 Å", "O4": "1 Sb at 1.96 Å, 1 Pu at 2.10 Å and 2 Fr at 3.28 and 3.74 Å"}, "shortest_distances_of_other_pairs_Å": {"Sb–Sb": 3.66, "Pu–Sb": 3.8, "Pu–Pu": 3.91}, "lowest_mixture_of_other_formulas": [{"formula": "Fr2Sb4O11", "space_group": "C2/m", "share_of_atoms": 0.472, "formation_energy_eV_per_atom": -1.664, "structure_is_by_analogy": true}, {"formula": "FrPuO4", "space_group": "P4/mmm", "share_of_atoms": 0.333, "formation_energy_eV_per_atom": -2.366, "structure_is_by_analogy": true}, {"formula": "PuO2", "space_group": "Fm-3m", "share_of_atoms": 0.167, "formation_energy_eV_per_atom": -3.581, "structure_is_from": "the Materials Project"}, {"formula": "O2", "space_group": "C2/m", "share_of_atoms": 0.028, "formation_energy_eV_per_atom": -0.028, "structure_is_from": "the Materials Project"}], "energy_above_that_mixture_meV_per_atom": 20}, "notes_on_the_results": {"notes": ["The crystal's relaxation began in space group Imma with 18 atoms in the primitive cell, and didn't keep that symmetry.", "Through its 6 O, each Pu shares corners with 2 Pu (Pu–O–Pu 138°) and 4 Sb. Through its 6 O, Sb shares corners with 4 Pu and 2 Sb (Sb–O–Sb 137°). That count leaves out Fr.", "The formation energy is relative to bcc Fr (a calculated form, as the solid has never been made), distorted δ-Pu (not its usual form, antiferromagnetic in r²SCAN, unlike the real metal), rhombohedral Sb and O₂ molecules.", "Another structure of this formula, one built by analogy with a form of CsUSbO₆, in space group Imma, lies 4 meV per atom above the crystal, which counts as a tie, and has nearly the same volume.", "The magnetic order is undecided, since an order that lay near or below parallel spins in rougher runs has no final run on this structure.", "The band gap is indirect, from the zone-boundary point k = (0, 0, 0.5) to the zone-boundary point k = (1, 0, 0). Both edges of the gap belong to the majority spin. The least direct gap within one spin lies at the zone-boundary point k = (1, 0, 0). r²SCAN puts the filled 5f levels of plutonium too high and the empty ones too low, so the real gap may be much wider than r²SCAN's, as it was by 1.5 to 2 eV in our tests of three dioxides. Here k is in the reciprocal axes of the conventional cell.", "Spin–orbit coupling changes the gap by at most a third, and on average narrows the direct gaps by under a third of the least one, so the bands are taken not to be inverted by it."]}, "run_times": {"relaxation_and_ground_state": ["r²SCAN single point, 2 runs (18 atoms): 32 s (108 k-points, light settings) and 93 s (3×3×3 k-mesh, spin-polarised) on 4 vCPUs (Intel Xeon).", "r²SCAN single point, 26 runs (spin-polarised): from 15 s (18 atoms, 108 k-points, light settings) to 6.6 min (36 atoms, 64 k-points, light settings) on 16 vCPUs, summing to 55 min.", "r²SCAN relaxation, 5 runs (spin-polarised): from 2.1 min (18 atoms, 5×5×5 k-mesh, 5 steps) to 62 min (36 atoms, 160 k-points, 9 steps) on 16 vCPUs (Intel Xeon), summing to 1.9 h.", "r²SCAN single point with band energies, 3 runs (18 atoms, spin-polarised): from 54 s (48 k-points, bands at 15 k-points) to 3.3 min (5×5×5 k-mesh, bands at 115 k-points) on 16 vCPUs, summing to 5.4 min.", "r²SCAN+SOC single point with band energies, 2 runs (18 atoms, 48 k-points): 3.4 min (bands at 15 k-points) and 21 min (with a search for the band edges over many further k-points) on 16 vCPUs (Intel Xeon).", "Together these used 54 vCPU-hours."]}}